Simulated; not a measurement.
{"formula": "Ta3Nb2Fe2", "space_group": "I4/mmm", "property": "magnetic ground state among collinear orders", "method": {"name": "r²SCAN", "program": "dft", "known_error": "On metals of V to Ni other than oxides and halides in our tests, it told rightly whether a magnet has a net moment or is an antiferromagnet in 82 of 96, made strong magnets' net moments 14% too large on average, and gave moments to 13 of 22 that have no magnetic order. Its competing phases and elements may have used any of our builds. Put on one zero, their energies agreed within 0.13 meV per atom in nine of ten, but about one magnetic run in fifty ended in another state."}, "notes": ["The moments are spins alone, and a site's is that within a sphere whose radius is about 0.4 of its atom's shortest bond.", "A label such as Ta2 counts that element's sites, in the structure's order.", "The values with spin–orbit coupling rest on a further run, with no atom moved and the spins started along c. All the others leave it out.", "r²SCAN puts the magnetic metals Cr, Fe and Co too low in energy beside many of their compounds, so one that has been made can seem unstable, most of all where that element is among its competing phases.", "Plain r²SCAN's moments in the antiferromagnetic metals that we tested were about right where the measured ones are large, but 1 to 2 μB too high where those are about 2 μB or less. Plain r²SCAN also gives moments, small or large, to many metals that have no magnetic order."], "caution": "Some of these results are doubtful; see the notes after them.", "values": {"magnetic_order": "antiferromagnetic", "kind_of_order_is_decided_in_this_method": true, "net_moment_μB_per_formula_unit": 0.0, "site_moments_μB": {"Ta2": [0.18, -0.18], "Fe": [1.73, -1.73]}, "with_spin_orbit": {"sizes_of_spin_moments_μB": {"Ta": {"from": 0.0, "to": 0.18}, "Fe": 1.76}}, "without_it_on_the_same_k_points": {"sizes_of_spin_moments_μB": {"Ta": {"from": 0.0, "to": 0.18}, "Fe": 1.75}}, "list_of_orders": [{"order": "the ground state's order (spins opposed in all of the Fe–Fe pairs at 2.96 Å, none at 3.17 Å and all at 8.47 Å)", "energy_meV_per_magnetic_atom": -15.6}, {"order": "spins opposed in none of the Fe–Fe pairs at 2.96 Å, none at 3.17 Å and all at 8.47 Å", "energy_meV_per_magnetic_atom": -7.5}, {"order": "spins opposed in all of the Fe–Fe pairs at 2.96 Å, none at 3.17 Å and none at 8.47 Å", "energy_meV_per_magnetic_atom": -5.2}, {"order": "parallel spins", "energy_meV_per_magnetic_atom": 0}]}, "structure": {"cell": {"a": 3.172, "c": 22.163}, "sites": [["Ta", "2a", 0, 0, 0], ["Ta", "4e", 0, 0, 0.1343], ["Nb", "4e", 0, 0, 0.2869], ["Fe", "4e", 0, 0, 0.434]], "relaxed_in": "r²SCAN", "starting_structure": "a calculated one from the Alexandria database"}, "ground_state": {"method": "r²SCAN", "program": "dft", "energy_above_hull_meV_per_atom": 50}, "notes_on_the_results": {"notes": ["By their coarse meshes of k-points, the list's energies can be several meV off.", "Spins are opposed in all of the Fe–Fe pairs at 2.93 Å and in none at 3.17 Å. The spins form alternating (001) layers, 2.9 to 8.2 Å apart.", "This is the lowest state found from 15 collinear starts. The list's distances and energies, per Fe, are from rougher runs with fewer k-points, on the structure relaxed from parallel spins. With the two compared states relaxed and with the full k-points, this state lies 18.6 meV per Fe below parallel spins. The list leaves out further states, from +41 up."]}}